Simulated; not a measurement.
{"film": "amorphous InGaZnO₄", "defect": "one added H", "method": "Plane-wave PAW DFT in VASP 6.6.1, with the potentials In_d, Ga_d_GW, Zn, O and H, at 450 eV, in a periodic amorphous cell of about 72 metal atoms, made self-consistent at the one k-point (¼, ¼, ¼). Each run begins with a rough one in PBEsol, which in a charged cell gives a BRMIX warning, as it starts from neutral atoms. Every run is a single point at a structure that r²SCAN relaxed in our DFT code, in a cell that a learned potential had quenched. A defect's structure is a minimum from a search about one site. It needn't be the lowest there, nor its charge the stable one. The cell has one defect for about 100 O, and a uniform background cancels any charge. Its O are matched to the perfect film's by the least movement, which also names any vacant site, and a distance from the defect is from the nearest of that site and its H. r²SCAN and LAK are meta-GGAs, and HSE06 is a screened hybrid. A shift is a core electron's binding energy, as XPS sees it, less its element's mean in the perfect cell. An initial-state shift has no hole, and is that of the depth of r²SCAN's 1s level, for the metals too. A shift with the hole comes from the cost in total energy of taking an electron from one atom's O 1s, In 3d, Ga 2p or Zn 2p shell and out of the cell, while the valence electrons relax, without spin, and the atoms and the other core electrons are held. That cost less the 1s level's depth is set against its mean over eight O, or two atoms of that metal, drawn at random from the perfect cell, and the difference is added to the initial-state shift. A defect's cell is aligned with the perfect one on the levels of the half of the atoms that lie furthest from the defect. The atoms described are any hydroxyl's O, the nearest metal to any H on metal and, where electrons are trapped, the nearby metal or pair of metals whose spheres gain most s electrons in r²SCAN. Beside an H, those must also match the metals that hold the electrons in our DFT code. If that leaves no O or no metal, the most changed one is added, which is that within 4 Å whose 1s level the defect moves most, up or down. In, Ga and Zn count as bonded to O within 2.65, 2.35 and 2.5 Å, and to H within 2.45, 2.2 and 2.25, and H to O within 1.3.", "film's_making": "The film is modelled by 8 cubic, periodic and stoichiometric cells of 168 atoms, with no surface and no hydrogen of their own. A learned potential cooled each from a melt, at 10 K/ps from 1,900 to 700 K, at no pressure. r²SCAN relaxed the cells to zero pressure, though a cube keeps a shear stress of about 1 GPa, and aged them: it put a vacancy (neutral, and +2) or a proton at each O, or a hydride beside each metal atom, relaxed, undid that and relaxed again, and kept any form that was over 0.04 eV lower with no O–O or metal–metal bond. A wider search can still find lower ones. A sputtered or ALD film isn't made so, and its structure may differ.", "known_errors": "An initial-state shift can have the wrong sign beside a defect: in our first 450 or so defects, r²SCAN's hole added 0.4 to 1.0 eV at a hydroxyl, and took 0.3 to 1.0 eV from a metal with trapped electrons, 0.2 ± 0.1 from a hydride's metal and 0.1 ± 0.2 from an O beside a vacancy. Beside a charged defect that was alone, with no free carriers, the shifts would be roughly 0.2 eV higher for each positive charge and lower for each negative one, which can be 100% of them, and that isn't added. The few drawn atoms leave the zero of the shifts with a hole unsure by about 0.04 eV, or 8% of a shift of 0.5 eV. In five defects' cells, a cutoff of 600 eV or four k-points moved r²SCAN's shifts by at most 0.01 eV, or 2% of their mean size. Between gases, such shifts were within about 5% of those of PySCF with all electrons, though each metal had only two or three gases. No larger cell was tried, and no second code has repeated a film.", "lab_check": "Against hydroxyls' measured O 1s shifts in eight crystalline hydroxides and oxyhydroxides, r²SCAN's were 14% (0.16 eV) off on average, mostly too small, which passes our bar of 25%. LAK's and HSE06's were 12% off. In amorphous InGaZnO₄, ZnGa₂O₄ and ZnAl₂O₄, seven separations of O 1s from a metal's line, less the same in that metal's own oxide, were 92% (0.23 eV) off in r²SCAN, which misses that bar, though the sources themselves scatter by 0.1 to 0.3 eV. The shifts of metal–metal bonds in GaSe and InSe had the right sign and were 33% too small, but are too few for a test. No shift at a vacancy or a hydride was checked.", "series": "XPS shifts: added H atoms in amorphous InGaZnO₄", "cell": {"name": "cell 4, site 102", "atoms_with_no_defect": "In24 Ga24 Zn24 O96", "side_Å": 12.96, "film's_density_g/cm³": 5.84}, "charge": "−1", "hydrogen_is": "H on metal", "atoms_within_4_Å_of_the_defect_or_described_below,_by_their_numbers_in_this_cell,_xyz_in_Å": "H 168: 0.00 0.00 0.00; Zn 52: -1.59 0.66 -0.02; Zn 60: 1.03 1.43 -0.44; O 81: -0.61 2.41 -0.12; O 103: 1.14 0.52 -2.33; O 102: -2.27 -0.51 1.46; O 104: -1.89 -0.78 -2.15; O 151: 2.61 -1.23 -0.71; Ga 24: -1.40 -2.17 1.46; Ga 43: -0.52 0.21 -2.96; O 124: -0.17 -1.45 2.63; O 76: -0.51 -3.03 0.10; Zn 51: 1.41 -2.76 -0.60; O 143: 2.86 1.43 0.70; Zn 69: -1.85 -2.61 -1.38; Ga 30: -1.33 -0.04 3.23; O 72: -3.12 1.46 -0.98; Ga 33: 2.69 -0.41 -2.42; Ga 37: 3.62 -0.30 0.50; O 135: -0.03 1.24 3.46; O 129: -0.88 2.08 -3.17; O 106: 1.96 3.04 -1.52; O 121: 0.94 -2.95 -2.47", "about_this_form": ["A wider search in r²SCAN has since found a lower form at this site and charge.", "This form came from a search for H on metal, which usually isn't the lowest at this charge: in r²SCAN a hydroxyl beside a metal–metal bond is often lower."], "atoms": [{"line": "O 1s of atom 81", "is": "the most changed O within 4 Å", "neighbours_(and_how_many_O_each_metal_has)": "Ga at 1.81 Å (4 O), Zn at 1.94 Å (4 O), Zn at 2.01 Å (3 O), Zn at 2.46 Å (5 O)", "from_the_defect_Å": 2.49, "in_the_perfect_film": "Ga at 1.86 Å (4 O), Zn at 1.89 Å (4 O), Zn at 1.96 Å (4 O)", "moved_from_there_Å": 0.43, "initial-state_shift_in_r²SCAN_eV": -0.56, "of_which_the_change_from_the_perfect_film_eV": -0.7, "shift_with_the_hole_eV": {"r²SCAN": -0.53, "LAK": -0.55, "HSE06": -0.59}}, {"line": "Zn 2p of atom 52", "is": "the nearest metal to an H on metal", "neighbours": "O at 1.97, 2.00 and 2.01 Å; H at 1.72 Å; nearest metal Zn at 2.77 Å", "from_the_defect_Å": 1.72, "in_the_perfect_film": "O at 1.94, 1.95, 1.96 and 2.06 Å; nearest metal Ga at 3.07 Å", "moved_from_there_Å": 0.32, "initial-state_shift_in_r²SCAN_eV": 0.24, "of_which_the_change_from_the_perfect_film_eV": 0.2, "shift_with_the_hole_eV": {"r²SCAN": -0.01, "LAK": -0.04, "HSE06": -0.04}}], "other_atoms_within_4_Å": {"columns": "the atom (and its neighbours), its distance from the defect in Å, its initial-state shift in r²SCAN, and the change in that from the perfect film, in eV", "rows": ["Zn 60 (4 O and 1 H, was 4 O) 1.82 0.25 -0.12", "O 103 (Ga2Zn) 2.65 0.21 -0.20", "O 102 (Ga2Zn2) 2.75 0.49 -0.12", "O 104 (Ga2Zn2, was GaZn2) 2.97 0.34 -0.03", "O 151 (Ga2Zn) 2.97 0.41 -0.02", "Ga 24 (4 O) 2.97 0.15 0.01", "Ga 43 (4 O) 3.01 0.28 0.00", "O 124 (Ga2Zn) 3.01 -0.15 -0.06", "O 76 (InGaZn2) 3.08 0.57 -0.01", "Zn 51 (4 O) 3.15 0.03 0.02", "O 143 (InGaZn2) 3.28 1.01 -0.12", "Zn 69 (4 O) 3.48 0.07 -0.05", "Ga 30 (5 O) 3.49 0.11 -0.02", "O 72 (GaZn2, was InGaZn2) 3.58 -0.16 -0.29", "Ga 33 (4 O) 3.65 0.04 -0.11", "Ga 37 (4 O) 3.67 0.06 -0.01", "O 135 (InGaZn) 3.67 0.15 0.06", "O 129 (InGaZn2) 3.90 0.33 -0.22", "O 106 (GaZn3) 3.92 0.52 -0.19", "O 121 (InGaZn) 3.96 -0.38 0.00"]}, "initial-state_shifts_in_r²SCAN_of_the_cell's_96_O": {"mean_change_from_the_perfect_film_of_the_13_within_4_Å_eV": -0.15, "greatest_eV": {"here": 1.01, "at_the_same_sites_in_the_perfect_film": 1.13}, "number_over_+0.8_eV": {"here": 1, "at_the_same_sites_in_the_perfect_film": 1}}, "rough_addition_to_the_shifts_beside_the_defect_if_it_were_alone,_with_no_background_or_free_carriers,_as_a_point_charge_in_the_film's_calculated_static_permittivity_eV": -0.2, "mean_seconds_for_one_hole_on_16_vCPUs,_with_the_last_two_starting_from_r²SCAN's_orbitals": {"the start in PBEsol": 424, "r²SCAN": 719, "LAK": 832, "HSE06": 3836}, "run_times": ["r²SCAN ground state, with core levels and field gradients, in VASP, 2 runs (168 to 169 atoms): 743 to 1,881 s each on 16 vCPUs (AMD EPYC, Intel Xeon).", "single points with a core hole in r²SCAN, then LAK, then HSE06, in VASP, 2 runs (169 atoms): 5,591 to 6,036 s each on 16 vCPUs (AMD EPYC, Intel Xeon).", "LAK ground state, with core levels and field gradients, in VASP (169 atoms): 770 s on 16 vCPUs (AMD EPYC).", "HSE06 ground state, with core levels and field gradients, in VASP (169 atoms): 2,906 s on 16 vCPUs (AMD EPYC)."]}